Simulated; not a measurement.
{"formula": "SnTa3S6", "space_group": "P6_3/mcm", "property": "Seebeck coefficient against doping and temperature", "of": {"carriers": "holes"}, "method": {"name": "Boltzmann equation at a constant relaxation time, on r²SCAN's bands with spin–orbit coupling", "program": "The DFT code and BoltzTraP2 26.3.1", "known_error": "In our tests on six undoped semimetals at 300 K, it had the wrong sign in four, and missed the measured coefficients by 9 to 177 μV/K. In later tests with the DFT code on ScAs and WSi₂, whose bands overlap by over 1 eV, it had the right signs, and missed their small coefficients by up to 7 μV/K. Our only test on a doped crystal whose bands overlap by over 0.1 eV in r²SCAN was Cu₃SbSe₄, which is really a semiconductor, and there it missed measured coefficients by up to 340 μV/K. Our checks add no k-points between the lines that a note describes, so a value can occasionally be off by several times what they show, above all where many bands cross near an edge, as in a supercell."}, "notes": ["Each mass is that of one parabolic band with as many holes and the same conductivity or Seebeck coefficient. Those are of the holes alone, and count the undoped crystal's own among them.", "While one sign of carrier conducts, the coefficient depends on how the relaxation time changes with energy, and not on its length. The second set of values has scattering in proportion to the density of states, which in doped crystals missed measurements by more, nearly always falling short, and sometimes had the wrong sign. Among undoped semimetals it had the measured sign in CoSi, NbP, NbAs, TaAs and ScAs, but on r²SCAN's bands not in Fe₂VAl.", "Doping only moves the Fermi level in the static crystal's bands, which is crude at 10²¹ per cm³. Phonon drag and polarons are left out, and whether the crystal can be so doped or so heated isn't calculated."], "caution": "Some of these results are doubtful; see the notes after them.", "values": {"net_doping_per_cm3": [1e+18, 1e+19, 1e+20, 1e+21], "seebeck_coefficient_microvolt_per_K": {"300 K": [12, 12, 11, 9], "600 K": [22, 22, 22, 17], "900 K": [32, 32, 31, 25]}, "seebeck_coefficient_with_scattering_by_density_of_states_microvolt_per_K": {"300 K": [-1, -1, -1, -3], "600 K": [-5, -5, -5, -8], "900 K": [-8, -8, -8, -13]}, "seebeck_coefficient_by_axis_microvolt_per_K": {"a": {"300 K": [12, 12, 12, 9], "600 K": [23, 22, 22, 17], "900 K": [32, 32, 31, 25]}, "c": {"300 K": [8, 8, 8, 6], "600 K": [20, 20, 20, 16], "900 K": [37, 37, 36, 37]}}, "conductivity_over_relaxation_time_1e18_per_ohm_m_s": {"300 K": [110, 110, 110, 120], "600 K": [110, 110, 110, 120], "900 K": [100, 100, 110, 120]}, "conductivity_over_relaxation_time_by_axis_1e18_per_ohm_m_s": {"a": {"300 K": [160, 160, 160, 180], "600 K": [160, 160, 160, 180], "900 K": [150, 150, 160, 170]}, "c": {"300 K": [6.1, 6.1, 6.2, 6.6], "600 K": [6.0, 6.0, 6.0, 6.5], "900 K": [5.8, 5.8, 5.9, 6.5]}}, "undoped_seebeck_coefficient_microvolt_per_K": {"300 K": 12, "600 K": 23, "900 K": 32}, "undoped_seebeck_coefficient_with_scattering_by_density_of_states_microvolt_per_K": {"300 K": -1, "600 K": -5, "900 K": -8}, "undoped_seebeck_coefficient_by_axis_microvolt_per_K": {"a": {"300 K": 12, "600 K": 23, "900 K": 32}, "c": {"300 K": 8, "600 K": 20, "900 K": 37}}, "undoped_conductivity_over_relaxation_time_1e18_per_ohm_m_s": {"300 K": 110, "600 K": 110, "900 K": 100}, "undoped_conductivity_over_relaxation_time_by_axis_1e18_per_ohm_m_s": {"a": {"300 K": 160, "600 K": 160, "900 K": 150}, "c": {"300 K": 6.1, "600 K": 6.0, "900 K": 5.8}}, "undoped_carriers_of_each_sign_per_cm3": {"300 K": 2.9e+21, "600 K": 2.9e+21, "900 K": 2.9e+21}, "fermi_level_below_the_valence_band_top_eV": {"300 K": [0.84, 0.85, 0.85, 0.92], "600 K": [0.84, 0.84, 0.85, 0.92], "900 K": [0.83, 0.83, 0.84, 0.91]}, "conductivity_mass_in_electron_masses": {"300 K": [1.1, 1.1, 1.1, 1.2], "600 K": [1.1, 1.1, 1.1, 1.2], "900 K": [1.1, 1.1, 1.1, 1.2]}, "seebeck_mass_in_electron_masses": {"300 K": [0.95, 0.95, 0.94, 0.83], "600 K": [0.92, 0.92, 0.91, 0.84], "900 K": [0.89, 0.89, 0.89, 0.83]}, "highest_power_factor_over_relaxation_time_1e10_W_per_m_K2_s": {"300 K": 1.5, "600 K": 5.4, "900 K": 11}, "doping_at_that_power_factor_per_cm3": {"300 K": 1e+17, "600 K": 1e+17, "900 K": 1e+17}, "seebeck_coefficient_at_that_power_factor_microvolt_per_K": {"300 K": 12, "600 K": 23, "900 K": 32}, "overlap_of_these_bands_eV": 1.62}, "structure": {"cell": {"a": 5.791, "c": 14.584}, "sites": [["Sn", "2b", 0, 0, 0], ["Ta", "2a", 0, 0, 0.25], ["Ta", "4c", "1/3", "2/3", 0.25], ["S", "12k", 0.3351, 0, 0.1436]], "relaxed_in": "r²SCAN", "starting_structure": "a calculated one from the Materials Project"}, "ground_state": {"method": "r²SCAN", "program": "dft", "energy_above_hull_meV_per_atom": 0, "magnetic_order": "none"}, "notes_on_the_results": {"notes": ["The undoped crystal's own electrons and holes change the coefficient by 10 μV/K or more up to 10²¹ per cm³ at 300 K, up to 10²¹ at 600 K and up to 10²¹ at 900 K, and the second set's often at heavier doping and lower temperature too. Those values hang on the overlap, and on giving electrons and holes the same relaxation time. r²SCAN can close a real gap. HSE06 gives these bands no gap.", "The bands have an overlap of 1.62 eV, against an overlap of 1.63 eV without spin–orbit coupling. A narrow gap or an overlap can change much with the method, and these results with it.", "The sums count the calculated bands' states within 1.2 eV of the band edges, with BoltzTraP2's limit on the Fermi function's argument (fd._FD_XMAX) set to 60. For the second set, our script finds the mean squared velocity at each energy in bins of 0.005 meV, on up to eight randomly shifted k-meshes.", "BoltzTraP2 interpolated the bands from 687 k-points that symmetry leaves distinct, and misses further points in and around the overlap by about 1 meV. The crystal's lattice planes lie up to 14.6 Å apart, so each k-point near a band edge was put on a line of 12 across the zone, at right angles to those planes. As a check, the sums were repeated with lines of half as many, and with a Fourier series that is smoother from one line to the next, and on a coarser mesh of the interpolated bands, each time with other random shifts. That changes the given tables of Seebeck coefficients and conductivities by 3% or less, with a coefficient's size taken as at least 86 μV/K and at most 500.", "If the real crystal has a gap, even HSE06 may leave it too narrow or closed, since the structure was relaxed without one, which can move the bonds that set it.", "The undoped values hang on the overlap, and the coefficient above all on the assumption that electrons and holes have the same relaxation time. At 300, 600 and 900 K the two sets disagree even in its sign, so the bands alone don't settle it.", "The values without an axis are for grains of all orientations side by side. It can conduct under 5% as well along c as it does at best, so the coefficient there is of little use, and a few carriers of the other sign can set it.", "The highest power factor is sought among the dopings of 10¹⁷ to 10²¹ per cm³ that give the coefficient the carriers' own sign, and leave the Fermi level within 0.5 eV of the overlap. At 300, 600 and 900 K it is still rising at one of those limits. At 300, 600 and 900 K its coefficient is under 100 μV/K in size, so the carriers' own conduction of heat would leave a poor thermoelectric."]}, "run_times": {"this_property": ["r²SCAN+SOC single point with band energies, 5 runs (20 atoms, 147 k-points): from 24 s (bands at 16 k-points) to 84 s (bands at 124 k-points) on 16 vCPUs (AMD EPYC), summing to 4.6 min.", "r²SCAN+SOC single point with band energies, 2 runs (20 atoms, 147 k-points, bands at 158 k-points): 1.7 to 9.1 min each on 16 vCPUs (Intel Xeon).", "BoltzTraP2, band interpolation and Boltzmann transport, 4 runs (20 atoms, 13 bands): from 28 s to 45 s (both of those: 687 irreducible k-points) on 4 vCPUs (AMD EPYC), summing to 2.6 min.", "Together these used 4.3 vCPU-hours."]}}